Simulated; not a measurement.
{"series": "RhO(acac)* (acac is acetylacetonate, C5H7O2), on the clean faces of conductors", "what_changes": "the face", "about": "These values are gathered from the members' own records, and the series may have further members that aren't given here. A pair of members is compared in the methods that have both. The methods disagree on it if two put it in opposite orders, each by more than any stated margin, and it's otherwise too close to tell if one is within that margin. Signs are counted likewise. A percentage is null where the mean size is within the margin. Agreement between methods doesn't show that they're right.", "quantities": [{"quantity": "the energy of Rh(solid) + 5 CH4(g) + 3 H2O(g) → RhO(acac)* + 9.5 H2(g), in eV", "methods_and_checks": ["Plane-wave PAW DFT. rev-vdW-DF2 made the structures and vibrations, from starts that learned potentials proposed, and r²SCAN+rVV10, optB88-vdW and RPBE are single points on those structures. optB88-vdW is close kin to rev-vdW-DF2, so their agreement shows little, and RPBE has no dispersion, so it binds large fragments too weakly. A star marks what is adsorbed. Each fragment is alone in its cell on a clean face, where a film that grows is crowded and rough. Energies are electronic, with no zero-point energy unless they say so. Against 9 binding energies of H, O and small molecules on Ru, Rh and Ir, derived from measurements, the mean absolute error was 0.33 eV (29% of the mean size) in rev-vdW-DF2, 0.49 (43%) in r²SCAN+rVV10, 0.33 (29%) in optB88-vdW and 0.29 (25%) in RPBE. In rev-vdW-DF2, all of them were too strong. RPBE's error is mostly that of NH₃ and two alkanes, which it binds too weakly or not at all. In rev-vdW-DF2, 7 differences between them of over 0.2 eV (0.61 on average) were 25% off, and 100% had the right sign. So rev-vdW-DF2 missed our pass mark (0.2 eV and 25%, with differences under 50% off and 85% right in sign). Trends between faces are barely tested. No measured case had a halogen, a precursor or a large ligand, or was on Mo or a compound. In all 26 whole reactions that were checked against tabulated enthalpies (of metal halides, carbonyls and RuO₄), all four methods put the way from the gaseous precursor to the film too far uphill, by a mean 1.6 to 1.9 eV a molecule (47% to 57% of the mean size). Their spread doesn't show this error, and how it's shared among the steps is unknown."], "members": [{"member": "Rh(100)", "rev-vdW-DF2": 4.6, "r²SCAN+rVV10": 4.8, "optB88-vdW": 4.35, "RPBE": 7.5}, {"member": "Rh(111)", "rev-vdW-DF2": 5.45, "r²SCAN+rVV10": 5.8, "optB88-vdW": 5.11, "RPBE": 8.02}, {"member": "Rh(211)", "rev-vdW-DF2": 4.11, "r²SCAN+rVV10": 4.39, "optB88-vdW": 3.87, "RPBE": 6.8}], "agreement": {"margin": 0.05, "all methods but RPBE": {"on_each_member's_sign": {"agree": 3, "disagree": 0}, "on_each_pair's_order": {"agree": 3, "disagree": 0}}, "all methods": {"on_each_member's_sign": {"agree": 3, "disagree": 0}, "on_each_pair's_order": {"agree": 3, "disagree": 0}}, "r²SCAN+rVV10 against rev-vdW-DF2": {"on_each_member's_sign": {"agree": 3, "disagree": 0}, "on_each_pair's_order": {"agree": 3, "disagree": 0}, "mean_difference": 0.277, "mean_absolute_difference_as_percent_of_the_mean_size": 5.9, "mean_absolute_difference_in_changes_between_members_as_percent_of_their_mean_size": 11.2}, "optB88-vdW against rev-vdW-DF2": {"on_each_member's_sign": {"agree": 3, "disagree": 0}, "on_each_pair's_order": {"agree": 3, "disagree": 0}, "mean_difference": -0.277, "mean_absolute_difference_as_percent_of_the_mean_size": 5.9, "mean_absolute_difference_in_changes_between_members_as_percent_of_their_mean_size": 7.5}, "RPBE against rev-vdW-DF2": {"on_each_member's_sign": {"agree": 3, "disagree": 0}, "on_each_pair's_order": {"agree": 3, "disagree": 0}, "mean_difference": 2.72, "mean_absolute_difference_as_percent_of_the_mean_size": 57.6, "mean_absolute_difference_in_changes_between_members_as_percent_of_their_mean_size": 24.6}}}]}